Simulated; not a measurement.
{"material": "amorphous SiO₂/largely crystalline HfO₂ with an oxide layer of 75% Ac and 25% Pm", "family": "dipole layers between amorphous silica and largely crystalline hafnia", "design": {"dopant": "Ac", "codopant": "Pm", "share": 25}, "added_cations_1e14_per_cm2": {"Ac": 5.44, "Pm": 1.81}, "method": "Learned potentials made this structure. NEP89 quenched the two films, and PET-MAD relaxed them, and then, with every mass set to 25 u, melted the middle of the stack at 5000 K, held it at 3200 K for 4.5 ps, cooled it to 1400 K in 9 ps and then to 100 K, and relaxed it. r²SCAN in our DFT code at 500 eV (PAW, Γ point, dipole correction) then relaxed it for up to 12 steps, towards 0.12 eV/Å. Atoms tagged 0 stayed where the potentials put them, and those tagged 2 moved as one body. The undoped stacks' and crystalline oxides' values were calculated beforehand in our DFT code, with the same PAW files. A threshold shift is the vacuum step of a blank, which is the same stack with a layer of HfO₂, less this stack's. The learned potential is poor for open 4f shells, so it melted La in place of Pm, and only the DFT relaxation tells the two apart. There Pm is trivalent, with its 4f electrons held in the core, so their levels are left out of the gap.", "check_against_measurements": "This method missed its check: for six elements, differences between mean shifts were 0.32 V off, where 0.25 was allowed and predicting no change gives 0.44. That supports a large change's direction, and not its size. The other quantities are unchecked. No measured shift was compared for Ac. No measured shift was compared for Pm.", "limits": "There is no silicon channel, gate metal or fixed charge, and the layer was put at the interface by hand. The potentials have no explicit long-range electrostatics. PET-MAD's energies favour large dipoles more than r²SCAN's do, so it probably exaggerates differences between layers. The slab's free faces can set its gap. The melt's height is fixed by an assumed volume for each oxide, which the added thickness mostly repeats.", "note": "This is one small glass. Its step scatters from glass to glass by 0.6 to 1.2 V, depending on the layer, so only the mean of many is a prediction. A state's shares are as our DFT code divides it among the atoms, and another division would give other shares.", "caution": "Some of these results are doubtful; see the notes after them.", "zero_of_the_shifts": "The blank only adds HfO₂ to HfO₂, which should shift nothing, yet its vacuum step lies 0.26 ± 0.05 V from that of the stack with no layer, for an unknown cause. So the zero of these shifts is unsure by about that much, and those from the blank were mostly more negative than the measured ones.", "threshold_shift_of_all_cells_V": {"mean": -0.536, "standard_error": 0.059, "cells": 127, "mean_from_the_stack_with_no_layer": -0.267}, "r2SCAN": {"vacuum_step_hafnia_less_silica_eV": -1.212, "slab_gap_eV": 4.374, "highest_filled_state_shares": {"O": 0.95, "Si": 0.0, "Hf": 0.05, "Ac": 0.0, "Pm": 0.0}, "lowest_empty_state_shares": {"O": 0.55, "Si": 0.02, "Hf": 0.21, "Ac": 0.11, "Pm": 0.12}, "threshold_shift_V": -0.153, "largest_force_left_eV_per_angstrom": 0.308, "dopants": {"Ac": {"effective_coordination_number": 6.25, "oxygen_bond_angstrom": 2.544, "share_of_its_oxygens_on_Si": 0.43, "share_of_its_oxygens_on_Hf": 0.7}, "Pm": {"effective_coordination_number": 5.74, "oxygen_bond_angstrom": 2.393, "share_of_its_oxygens_on_Si": 0.55, "share_of_its_oxygens_on_Hf": 0.55}}, "Si_O_Si_bridges": 41, "oxygens_on_one_Si": 14, "O_O_bonds": 0}, "structure_from_the_learned_potentials": {"cell_angstrom": [10.5, 10.5, 30.0], "elements": "O O O O O Si Si O Si Si Si Si O O O O O O Si O O O Si O Si Si O Si Si O O O O O O Si O O O O Si O O O O Si Si Si O O O Si Si Si O O O O O O O Si O O O Si O O Si Si O O Hf O O O Hf Hf O O O O Hf O O Hf O O Hf O Hf O O O Hf O O O O O Hf Hf O O O O O O O Hf O O O O O O O Hf Hf Hf Hf O O O O O Hf O O Hf Hf O O Hf Hf O O Hf Hf O Hf Hf O O Ac O O O O O O O O Ac Pm O Ac Ac O Pm Ac Ac O O", "tags": "00011101110100101100001110110011101000110001010010101100001001111000111112211211212111211122221112222112222221121112112221112222221211211211122111111111111111111111", "positions_angstrom": [[0.65, 7.372, 8.818], [7.923, 1.244, 9.047], [8.606, 9.774, 6.034], [1.206, 3.903, 18.537], [2.788, 9.454, 10.983], [7.607, 7.037, 10.178], [7.054, 9.508, 6.476], [6.54, 8.049, 10.796], [7.843, 2.874, 9.422], [4.446, 6.123, 12.649], [3.577, 5.791, 7.409], [2.559, 2.632, 11.995], [9.646, 9.429, 8.341], [1.666, 3.479, 5.482], [9.059, 7.736, 10.356], [0.365, 2.667, 7.58], [10.173, 5.119, 12.006], [2.216, 4.008, 11.104], [6.63, 6.561, 7.212], [2.725, 1.775, 7.103], [2.504, 6.864, 6.809], [7.392, 6.573, 8.656], [1.0, 9.092, 16.922], [8.191, 1.54, 14.511], [6.666, 1.563, 13.942], [6.426, 0.661, 8.784], [5.611, 0.605, 10.205], [7.338, 5.908, 14.034], [10.016, 9.482, 6.773], [9.395, 3.806, 5.709], [8.738, 3.341, 10.713], [7.673, 5.68, 11.063], [4.133, 7.758, 12.472], [0.58, 0.2, 6.59], [6.614, 1.842, 12.331], [1.262, 1.297, 7.593], [8.175, 3.65, 8.022], [7.003, 2.709, 5.782], [6.3, 3.076, 10.028], [5.872, 0.135, 14.127], [0.353, 3.848, 6.433], [1.536, 0.612, 9.022], [5.041, 6.431, 7.5], [1.697, 1.316, 11.499], [3.737, 4.37, 6.663], [2.59, 8.123, 11.914], [5.783, 1.675, 6.092], [3.136, 2.977, 6.098], [4.134, 2.352, 11.612], [4.432, 2.27, 5.365], [10.326, 10.022, 16.304], [7.929, 3.869, 6.435], [2.909, 5.35, 10.459], [1.605, 0.021, 10.524], [6.676, 9.743, 8.049], [6.801, 7.912, 6.307], [5.627, 1.62, 7.726], [6.175, 0.134, 5.65], [2.186, 6.691, 11.121], [0.434, 5.36, 7.05], [0.163, 8.031, 6.356], [10.194, 8.497, 9.534], [0.336, 9.51, 10.636], [5.94, 6.224, 13.238], [3.276, 2.33, 16.879], [0.928, 6.899, 7.263], [2.892, 5.455, 8.84], [7.207, 5.324, 6.325], [5.61, 2.013, 11.069], [8.699, 4.633, 11.736], [4.392, 5.434, 11.174], [1.594, 8.124, 13.148], [10.21, 7.744, 19.409], [1.515, 0.079, 22.622], [10.259, 8.185, 24.632], [2.749, 5.698, 16.712], [8.644, 0.21, 17.248], [3.262, 1.496, 23.106], [2.228, 2.791, 13.574], [10.174, 6.514, 21.029], [6.763, 0.126, 24.577], [8.921, 6.275, 18.768], [10.26, 6.744, 23.109], [10.395, 1.298, 20.948], [3.264, 9.286, 20.352], [8.45, 5.117, 20.477], [5.01, 7.859, 22.819], [2.356, 9.763, 16.349], [1.488, 10.448, 20.477], [3.23, 3.932, 20.334], [5.011, 9.332, 24.207], [8.522, 5.331, 22.623], [3.261, 0.127, 24.579], [8.508, 7.857, 22.821], [3.346, 2.384, 19.037], [1.117, 9.156, 18.603], [0.081, 4.593, 15.673], [6.757, 8.185, 24.635], [5.011, 2.61, 22.815], [6.763, 5.375, 24.578], [5.011, 4.082, 24.206], [1.552, 5.064, 20.565], [8.789, 9.086, 18.627], [10.264, 5.376, 24.582], [3.261, 5.377, 24.58], [3.262, 8.187, 24.633], [8.522, 0.079, 22.623], [1.514, 5.329, 22.623], [10.263, 0.125, 24.58], [0.939, 5.468, 17.239], [1.527, 1.322, 18.946], [8.512, 2.608, 22.82], [3.309, 6.379, 20.919], [1.285, 6.438, 19.083], [8.438, 3.629, 18.808], [1.511, 7.857, 22.822], [6.908, 5.537, 15.577], [10.235, 2.504, 19.249], [3.26, 6.747, 23.108], [6.759, 6.746, 23.109], [1.512, 9.332, 24.208], [5.033, 8.715, 17.392], [10.227, 9.22, 20.796], [0.577, 7.512, 16.766], [5.016, 0.083, 22.622], [10.263, 2.935, 24.63], [8.512, 9.331, 24.208], [6.76, 2.936, 24.632], [1.514, 2.608, 22.819], [1.514, 4.081, 24.208], [8.344, 10.144, 20.578], [3.264, 2.935, 24.632], [6.82, 6.37, 20.957], [5.118, 5.149, 20.426], [6.76, 1.498, 23.107], [6.742, 3.88, 20.665], [5.127, 3.534, 18.628], [8.515, 4.081, 24.207], [4.974, 10.314, 20.596], [6.597, 9.197, 20.217], [6.755, 2.404, 19.235], [10.263, 1.494, 23.106], [5.012, 5.332, 22.621], [5.265, 6.178, 18.714], [8.328, 3.438, 15.971], [8.109, 7.297, 13.908], [7.059, 1.686, 17.256], [7.31, 9.598, 16.391], [9.947, 1.988, 17.102], [8.579, 1.059, 19.176], [6.732, 1.177, 20.95], [3.508, 5.44, 13.754], [4.927, 0.983, 18.932], [1.024, 5.854, 13.641], [6.538, 8.745, 12.841], [8.038, 4.565, 13.339], [7.05, 7.507, 17.614], [1.383, 1.539, 15.648], [3.237, 1.271, 20.92], [5.184, 0.213, 16.487], [4.488, 4.285, 15.945], [3.406, 7.633, 18.6], [10.265, 3.982, 20.669], [5.888, 2.699, 14.832]]}, "structure_after_r2SCAN": {"cell_angstrom": [10.5, 10.5, 30.0], "elements": "O O O O O Si Si O Si Si Si Si O O O O O O Si O O O Si O Si Si O Si Si O O O O O O Si O O O O Si O O O O Si Si Si O O O Si Si Si O O O O O O O Si O O O Si O O Si Si O O Hf O O O Hf Hf O O O O Hf O O Hf O O Hf O Hf O O O Hf O O O O O Hf Hf O O O O O O O Hf O O O O O O O Hf Hf Hf Hf O O O O O Hf O O Hf Hf O O Hf Hf O O Hf Hf O Hf Hf O O Ac O O O O O O O O Ac Pm O Ac Ac O Pm Ac Ac O O", "tags": "00011101110100101100001110110011101000110001010010101100001001111000111112211211212111211122221112222112222221121112112221112222221211211211122111111111111111111111", "positions_angstrom": [[0.65, 7.372, 8.818], [7.923, 1.244, 9.047], [8.606, 9.774, 6.034], [1.048, 3.106, 17.794], [2.872, 9.442, 10.814], [7.656, 7.007, 10.19], [7.054, 9.508, 6.476], [6.67, 7.99, 10.944], [7.883, 2.852, 9.406], [4.606, 6.192, 12.511], [3.577, 5.791, 7.409], [2.696, 2.62, 11.956], [9.646, 9.429, 8.341], [1.666, 3.479, 5.482], [9.11, 7.721, 10.358], [0.365, 2.667, 7.58], [10.262, 5.005, 11.939], [2.356, 3.981, 11.077], [6.63, 6.561, 7.212], [2.725, 1.775, 7.103], [2.504, 6.864, 6.809], [7.392, 6.573, 8.656], [0.837, 8.419, 16.256], [7.968, 0.474, 14.214], [6.494, 1.012, 13.661], [6.426, 0.661, 8.784], [5.482, 0.581, 10.082], [7.426, 5.629, 13.853], [10.016, 9.482, 6.773], [9.395, 3.806, 5.709], [8.882, 3.231, 10.607], [7.81, 5.578, 10.918], [4.246, 7.796, 12.391], [0.58, 0.2, 6.59], [6.742, 1.418, 12.111], [1.262, 1.297, 7.593], [8.175, 3.65, 8.022], [7.003, 2.709, 5.782], [6.366, 3.046, 10.063], [5.465, -0.236, 13.77], [0.353, 3.848, 6.433], [1.536, 0.612, 9.022], [5.041, 6.431, 7.5], [1.802, 1.282, 11.511], [3.737, 4.37, 6.663], [2.734, 8.173, 11.841], [5.783, 1.675, 6.092], [3.136, 2.977, 6.098], [4.271, 2.336, 11.644], [4.432, 2.27, 5.365], [10.199, 9.346, 15.59], [7.929, 3.869, 6.435], [2.993, 5.365, 10.454], [1.665, 0.002, 10.499], [6.676, 9.743, 8.049], [6.801, 7.912, 6.307], [5.627, 1.62, 7.726], [6.175, 0.134, 5.65], [2.269, 6.7, 11.128], [0.434, 5.36, 7.05], [0.163, 8.031, 6.356], [10.216, 8.508, 9.539], [0.364, 9.531, 10.636], [6.112, 6.283, 13.102], [3.225, 1.412, 16.222], [0.928, 6.899, 7.263], [2.892, 5.455, 8.84], [7.207, 5.324, 6.325], [5.669, 1.906, 11.006], [8.812, 4.523, 11.606], [4.52, 5.497, 11.032], [1.705, 8.354, 13.034], [10.024, 6.976, 18.669], [1.324, -0.796, 21.798], [10.069, 7.309, 23.808], [2.346, 4.997, 16.013], [8.313, -0.475, 16.257], [3.072, 0.621, 22.282], [2.456, 2.717, 13.547], [9.916, 5.648, 20.229], [6.573, -0.749, 23.753], [8.92, 5.392, 17.865], [10.07, 5.869, 22.285], [10.106, 0.4, 20.122], [3.033, 8.416, 19.687], [8.296, 4.247, 19.664], [4.82, 6.984, 21.994], [2.303, 8.99, 15.839], [1.348, 9.602, 19.707], [3.006, 3.073, 19.68], [4.821, 8.457, 23.383], [8.332, 4.456, 21.799], [3.071, -0.748, 23.754], [8.318, 6.982, 21.997], [3.133, 1.57, 18.356], [0.913, 8.404, 17.924], [-0.246, 4.068, 15.01], [6.567, 7.31, 23.811], [4.821, 1.735, 21.991], [6.572, 4.5, 23.754], [4.821, 3.207, 23.382], [1.361, 4.221, 19.777], [8.66, 8.31, 17.852], [10.074, 4.5, 23.758], [3.071, 4.502, 23.756], [3.072, 7.312, 23.809], [8.332, -0.796, 21.799], [1.323, 4.454, 21.799], [10.073, -0.75, 23.756], [0.56, 4.71, 16.641], [1.328, 0.519, 18.172], [8.322, 1.733, 21.996], [3.147, 5.524, 20.101], [1.103, 5.693, 18.413], [8.229, 2.824, 18.045], [1.32, 6.982, 21.998], [6.861, 5.12, 15.293], [10.048, 1.636, 18.43], [3.07, 5.872, 22.283], [6.569, 5.871, 22.285], [1.322, 8.457, 23.384], [4.911, 8.362, 17.64], [10.074, 8.352, 20.108], [0.451, 6.846, 16.036], [4.826, -0.792, 21.798], [10.073, 2.06, 23.806], [8.322, 8.456, 23.384], [6.57, 2.061, 23.807], [1.324, 1.732, 21.994], [1.324, 3.206, 23.383], [8.288, 9.392, 19.751], [3.074, 2.06, 23.808], [6.652, 5.532, 19.972], [4.893, 4.288, 19.57], [6.57, 0.623, 22.283], [6.574, 3.044, 19.946], [4.902, 2.796, 18.014], [8.325, 3.206, 23.383], [4.866, 9.313, 19.67], [6.623, 8.301, 19.688], [6.533, 1.578, 18.523], [10.073, 0.619, 22.282], [4.822, 4.457, 21.797], [4.908, 5.326, 17.818], [8.163, 2.94, 15.491], [8.413, 6.881, 13.836], [6.708, 0.861, 16.54], [6.917, 8.722, 15.641], [9.788, 1.292, 16.318], [8.387, 0.269, 18.259], [6.588, 0.311, 20.141], [3.671, 5.447, 13.568], [4.767, 0.32, 18.293], [1.066, 5.95, 13.537], [6.98, 8.567, 13.043], [7.972, 4.281, 13.062], [6.801, 6.788, 17.33], [1.282, 0.828, 14.935], [3.015, 0.408, 20.134], [4.818, -0.51, 16.052], [4.234, 3.71, 15.374], [3.102, 6.867, 17.791], [10.086, 3.106, 19.874], [5.982, 2.351, 14.386]]}, "notes_on_the_results": {"known_limit": "Where our DFT code holds a lanthanide's 4f shell in the core, it uses pslibrary's PAW files with an added f projector. That projector was set by agreement with VASP, so a repeat in VASP isn't wholly independent. "}, "run_times": ["melt and quench of 2 cells with the learned potential PET-MAD, 64 runs (164 atoms): 2,032 to 6,404 s each on 4 vCPUs (AMD EPYC, Intel Xeon).", "r²SCAN relaxation in our DFT code, 127 runs (164 atoms): 385 to 2,608 s each on 16 vCPUs (AMD EPYC, Intel Xeon).", "HSE06 single point in our DFT code, 4 runs (164 atoms): 927 to 1,540 s each on 16 vCPUs (AMD EPYC)."]}